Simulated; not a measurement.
{"formula": "Y2Rh3Sn5", "space_group": "Cmc2_1", "property": "vacancy", "of": {"defect": "Sn vacancy", "site": ["Sn", "4a", 0, 0.2103, 0.2403], "charge": 0}, "method": {"name": "r²SCAN supercell, relaxed in a fixed cell", "program": "dft", "known_error": "In 25 pure metals the vacancy's energy was 0.3 eV from the measured one on average and up to 1.1 eV off; no alloy or metallic compound was checked, and of magnetic compounds only two oxides, whose O vacancies were 0.3 and 0.9 eV too high."}, "notes": ["It is in a supercell of 80 atoms that repeats every 11.4 Å.", "In the compound the chemical potential of Sn is at most its element's, and wherever it is lower, the vacancy costs less by as much.", "An element's sites are numbered in the order in which the structure lists them.", "The values leave out spin–orbit coupling."], "values": {"formation_energy_with_its_atom_put_in_its_element_eV": 1.8, "the_same_with_no_atom_moved_eV": 2.16, "element_as": "grey Sn (space group Fd-3m)", "change_of_net_moment_muB": 0.0}, "structure": {"cell": {"a": 4.409, "b": 26.391, "c": 7.224}, "sites": [["Y", "4a", 0, 0.0244, 0], ["Y", "4a", 0, 0.3281, 0.0193], ["Rh", "4a", 0, 0.1063, 0.7446], ["Rh", "4a", 0, 0.2776, 0.5276], ["Rh", "4a", 0, 0.4494, 0.7784], ["Sn", "4a", 0, 0.0963, 0.3747], ["Sn", "4a", 0, 0.2051, 0.8131], ["Sn", "4a", 0, 0.2103, 0.2403], ["Sn", "4a", 0, 0.3801, 0.4928], ["Sn", "4a", 0, 0.4526, 0.1617]], "relaxed_in": "r²SCAN", "starting_structure": "a measured one from the Crystallography Open Database"}, "ground_state": {"method": "r²SCAN", "program": "dft", "energy_above_hull_meV_per_atom": 0, "magnetic_order": "none"}, "notes_on_the_results": {"notes": ["Of the sites that DFT relaxed, the cheapest is Sn3.", "Relaxing moves the nearest atoms: 3 Rh by 0.14 Å outwards on average; 4 Sn by between 0.32 Å inwards and 0.01 Å outwards; 2 Y by 0.13 Å inwards.", "A learned potential (PET-OMat) gave DFT its first guesses, and found no other low minimum by pushing the atoms around this vacancy. From the undistorted crystal, DFT reached the same energy. Also relaxed: Sn2, 0.16 eV higher (its largest move is Y's 0.31 Å); Sn1, 0.44 eV higher (its largest move is Rh's 0.15 Å); Sn4, 0.61 eV higher (its largest move is Rh's 0.24 Å); Sn5, 0.99 eV higher. That comparison is only on the relaxation's coarser k-points."]}, "run_times": {"this_property": ["The learned potential PET-OMat, relaxations of a supercell with a vacancy (79 atoms, 5 defect positions): 69 s on 16 vCPUs (AMD EPYC).", "r²SCAN relaxation in a fixed cell, 8 runs (12 k-points): from 1.9 min (80 atoms, 5 steps) to 4.5 min (79 atoms, 5 steps) on 16 vCPUs (Intel Xeon), summing to 27 min.", "r²SCAN single point, 20 runs (79 atoms): from 75 s (12 k-points) to 20 min (100 k-points) on 16 vCPUs (Intel Xeon), summing to 83 min.", "r²SCAN single point, 2 runs (20 atoms): 28 s (48 k-points) and 4.7 min (400 k-points) on 4 vCPUs.", "Together these used 30 vCPU-hours.", "Its runs, timed or not, include those on the perfect crystal, but not any shared ones behind its element's energy."]}}